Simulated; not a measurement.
{"formula": "MgZnS2", "space_group": "I-42d", "property": "elastic stiffness", "method": {"name": "r²SCAN, from the stresses under strains of about 1% with the atoms relaxed, at 0 K", "program": "dft", "known_error": "In our tests of r²SCAN on semiconductors and insulators without moments, the bulk modulus was typically 6% from the measured one (167 crystals), and the shear modulus 4%, mostly too high (57)."}, "notes": ["The constants are the independent ones, in Voigt's notation, with x along a and y in the plane of a and b.", "The first three moduli are a polycrystal's, as Hill's means of Reuss's and Voigt's bounds, and they give the sound speeds and the Debye temperature. The hydrostatic bulk modulus is a single crystal's, in the limit of zero pressure. The minimum conductivity is Cahill's estimate of what vibrations alone would carry in the same solid fully disordered, at high temperature, and isn't the crystal's.", "An elastically stable crystal can still have unstable vibrations.", "The remaining notes are on the crystal's structure and ground state.", "The gap in r²SCAN is typically 20 to 30% too narrow, by our tests."], "values": {"bulk_modulus_GPa": 68.3, "shear_modulus_GPa": 26.7, "young_modulus_GPa": 70.7, "poisson_ratio": 0.33, "elastically_stable": true, "elastic_constants_GPa": {"C11": 89.9, "C12": 57.3, "C13": 58.3, "C33": 87.1, "C44": 39.2, "C66": 36.7}, "density_g_per_cm3": 3.03, "hydrostatic_bulk_modulus_GPa": 68.3, "bulk_modulus_bounds_GPa": [68.3, 68.3], "shear_modulus_bounds_GPa": [24.1, 29.2], "universal_anisotropy_index": 1.1, "bulk_over_shear_modulus": 2.56, "young_moduli_along_x_y_z_GPa": [44.3, 44.3, 40.9], "linear_compressibilities_along_x_y_z_per_TPa": [4.78, 4.78, 5.08], "longitudinal_sound_speed_km_per_s": 5.86, "transverse_sound_speed_km_per_s": 2.97, "mean_sound_speed_km_per_s": 3.33, "debye_temperature_K": 358, "minimum_lattice_thermal_conductivity_W_per_m_K": 0.86}, "structure": {"cell": {"a": 5.538, "c": 11.008}, "sites": [["Mg", "4a", 0, 0, 0], ["Zn", "4b", 0, 0, 0.5], ["S", "8d", 0.2652, 0.25, 0.125]], "relaxed_in": "r²SCAN", "starting_structure": "a calculated one from the Alexandria database"}, "ground_state": {"method": "r²SCAN", "program": "dft", "energy_above_hull_meV_per_atom": 27, "magnetic_order": "none"}, "run_times": {"this_property": ["r²SCAN relaxation in a fixed cell for the elastic constants, 2 runs (8 atoms, 147 k-points, 4 steps): 11 to 14 s each on 16 vCPUs (AMD EPYC).", "r²SCAN relaxation in a fixed cell for the elastic constants, 2 runs (8 atoms, 147 k-points, 4 steps): 28 to 39 s each on 4 vCPUs (AMD EPYC).", "Together these used 11 vCPU-minutes."]}}